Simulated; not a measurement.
{"material": "amorphous SiO₂/largely crystalline HfO₂ with an oxide layer of 50% Ce and 50% Li", "family": "dipole layers between amorphous silica and largely crystalline hafnia", "design": {"dopant": "Li", "codopant": "Ce", "share": 50}, "added_cations_1e14_per_cm2": {"Ce": 3.63, "Li": 3.63}, "method": "Learned potentials made this structure. NEP89 quenched the two films, and PET-MAD relaxed them, and then, with every mass set to 25 u, melted the middle of the stack at 5000 K, held it at 3200 K for 4.5 ps, cooled it to 1400 K in 9 ps and then to 100 K, and relaxed it. r²SCAN at 500 eV (PAW, Γ point, dipole correction) then relaxed it for up to 12 steps, towards 0.12 eV/Å. Atoms tagged 0 stayed where the potentials put them, and those tagged 2 moved as one body. The undoped stacks' and crystalline oxides' values were calculated beforehand in the DFT code, with the same PAW files. A threshold shift is the vacuum step of a blank, which is the same stack with a layer of HfO₂, less this stack's.", "check_against_measurements": "This method missed its check: for six elements, differences between mean shifts were 0.32 V off, where 0.25 was allowed and predicting no change gives 0.44. That supports a large change's direction, and not its size. The other quantities are unchecked. No measured shift was compared for Ce. No measured shift was compared for Li.", "limits": "There is no silicon channel, gate metal or fixed charge, and the layer was put at the interface by hand. The potentials have no explicit long-range electrostatics. PET-MAD's energies favour large dipoles more than r²SCAN's do, so it probably exaggerates differences between layers. The slab's free faces can set its gap. The melt's height is fixed by an assumed volume for each oxide, which the added thickness mostly repeats.", "note": "This is one small glass. Its step scatters from glass to glass by 0.6 to 1.2 V, depending on the layer, so only the mean of many is a prediction. A state's shares are as the DFT code divides it among the atoms, and another division would give other shares.", "zero_of_the_shifts": "The blank only adds HfO₂ to HfO₂, which should shift nothing, yet its vacuum step lies 0.26 ± 0.05 V from that of the stack with no layer, for an unknown cause. So the zero of these shifts is unsure by about that much, and those from the blank were mostly more negative than the measured ones.", "threshold_shift_of_all_cells_V": {"mean": -0.729, "standard_error": 0.064, "cells": 121, "mean_from_the_stack_with_no_layer": -0.467}, "r2SCAN": {"vacuum_step_hafnia_less_silica_eV": -1.197, "slab_gap_eV": 1.678, "highest_filled_state_shares": {"O": 0.95, "Si": 0.0, "Hf": 0.04, "Ce": 0.0, "Li": 0.0}, "lowest_empty_state_shares": {"O": 0.04, "Si": 0.0, "Hf": 0.0, "Ce": 0.96, "Li": 0.0}, "threshold_shift_V": -0.421, "largest_force_left_eV_per_angstrom": 0.147, "dopants": {"Ce": {"effective_coordination_number": 5.71, "oxygen_bond_angstrom": 2.254, "share_of_its_oxygens_on_Si": 0.48, "share_of_its_oxygens_on_Hf": 0.61}, "Li": {"effective_coordination_number": 3.31, "oxygen_bond_angstrom": 1.95, "share_of_its_oxygens_on_Si": 0.57, "share_of_its_oxygens_on_Hf": 0.43}}, "Si_O_Si_bridges": 42, "oxygens_on_one_Si": 12, "O_O_bonds": 0}, "structure_from_the_learned_potentials": {"cell_angstrom": [10.5, 10.5, 28.0], "elements": "O O O O Si O Si O O O O O Si O O Si Si Si O Si Si O O O Si O Si O O Si O O O Si O O O O O Si Si O O Si O O O O O Si Si O O O O O O Si Si O Si O O O Si Si O O Si O O Si O O Hf Hf O O O O O O O O O Hf Hf O Hf O Hf Hf Hf Hf O O Hf O Hf O O O O O O O O Hf Hf O Hf Hf Hf O O O Hf O O O O O O Hf O Hf O O O O O O Hf Hf O O O Hf O O O O Hf Hf O O Ce O Ce Ce O O O Li Li Li Li O O O Ce O", "tags": "101100001101111010111001000011101101111100010001011101000000111001010010112112121122211212111222212212111212222211222221211211111212212111122212111111111111111111", "positions_angstrom": [[3.346, 9.084, 8.987], [8.443, 6.073, 7.751], [5.785, 5.375, 11.016], [6.611, 10.049, 12.474], [9.724, 2.888, 8.232], [2.887, 0.908, 7.937], [4.263, 3.494, 6.905], [10.034, 6.24, 5.741], [0.469, 9.731, 10.026], [2.232, 4.673, 11.861], [4.219, 4.968, 6.238], [9.935, 6.816, 10.095], [4.853, 2.573, 9.626], [4.91, 7.629, 10.392], [8.925, 2.011, 13.801], [7.697, 0.242, 5.762], [3.349, 3.531, 12.259], [8.454, 5.959, 6.118], [8.864, 10.17, 11.294], [2.234, 6.321, 11.955], [5.92, 6.939, 11.459], [3.634, 6.554, 8.1], [2.22, 6.694, 5.935], [0.115, 1.422, 11.72], [1.938, 1.7, 6.85], [7.77, 4.581, 5.528], [6.352, 8.117, 6.022], [4.83, 7.526, 5.877], [8.125, 5.102, 10.301], [7.382, 9.486, 11.218], [6.37, 3.157, 9.669], [3.028, 2.708, 6.149], [8.905, 8.774, 8.787], [9.177, 5.72, 9.203], [8.655, 2.882, 7.045], [9.454, 1.667, 9.375], [5.97, 6.962, 13.041], [3.367, 6.906, 12.871], [2.818, 0.371, 10.855], [9.991, 0.608, 10.52], [7.491, 9.409, 8.405], [9.236, 10.458, 5.318], [0.541, 7.594, 7.836], [2.806, 0.638, 12.501], [6.641, 9.567, 5.29], [3.904, 3.24, 8.497], [10.012, 4.357, 8.867], [6.785, 9.86, 9.77], [6.643, 8.289, 7.604], [3.601, 7.532, 9.44], [6.881, 4.213, 10.786], [2.448, 2.261, 12.744], [7.672, 0.173, 7.396], [9.592, 4.435, 12.85], [0.144, 10.117, 7.603], [0.609, 8.67, 5.435], [5.844, 3.1, 6.734], [0.024, 8.908, 8.684], [0.727, 7.261, 6.235], [7.322, 1.73, 5.21], [8.401, 3.456, 13.313], [0.782, 6.854, 12.433], [2.393, 6.986, 10.417], [1.306, 0.767, 5.678], [0.179, 10.134, 5.973], [3.406, 0.185, 9.328], [0.671, 2.4, 7.651], [1.738, 4.204, 17.825], [3.73, 6.478, 6.502], [7.495, 7.1, 5.476], [4.836, 0.972, 9.445], [7.357, 3.101, 6.116], [9.366, 3.759, 16.854], [5.146, 1.902, 19.13], [7.299, 7.232, 22.362], [5.798, 3.814, 18.63], [7.923, 0.816, 17.722], [8.447, 1.982, 22.79], [1.889, 7.272, 17.738], [8.773, 3.733, 20.977], [4.382, 4.053, 13.344], [9.946, 9.087, 19.169], [3.196, 5.478, 22.787], [0.799, 3.729, 20.784], [0.76, 8.981, 22.743], [6.193, 0.039, 18.504], [0.017, 3.78, 18.484], [8.448, 8.98, 22.79], [3.145, 5.546, 17.492], [6.047, 3.734, 20.777], [5.896, 10.388, 14.266], [8.314, 8.381, 15.618], [10.439, 7.44, 18.214], [7.299, 3.732, 22.363], [3.202, 8.986, 22.786], [6.006, 8.983, 22.731], [4.638, 8.984, 21.257], [4.179, 0.348, 13.289], [9.89, 8.982, 21.268], [3.201, 1.982, 22.786], [4.49, 7.277, 17.248], [3.518, 3.732, 20.969], [3.356, 5.419, 15.565], [1.616, 10.288, 13.214], [4.732, 8.994, 19.169], [3.523, 7.233, 20.977], [3.34, 8.837, 15.401], [4.638, 1.984, 21.256], [7.302, 0.231, 22.363], [0.757, 1.984, 22.745], [9.89, 1.983, 21.269], [2.052, 3.731, 22.367], [10.265, 0.191, 17.796], [1.813, 10.357, 17.871], [8.771, 7.235, 20.972], [6.002, 5.483, 22.734], [2.052, 7.232, 22.368], [6.049, 7.231, 20.775], [0.801, 7.235, 20.783], [4.582, 5.477, 19.131], [3.522, 0.235, 20.97], [10.016, 5.604, 19.132], [4.744, 0.097, 17.131], [2.056, 0.232, 22.368], [10.035, 9.013, 16.619], [7.951, 5.187, 16.395], [10.125, 1.192, 16.066], [10.196, 1.885, 19.08], [9.325, 8.611, 13.78], [0.754, 5.486, 22.735], [7.039, 5.523, 18.322], [8.444, 5.485, 22.786], [4.635, 5.482, 21.259], [5.97, 7.239, 18.622], [6.006, 1.985, 22.73], [6.034, 5.604, 15.754], [7.055, 8.727, 17.923], [8.146, 1.904, 15.953], [8.926, 6.85, 17.028], [8.774, 0.232, 20.977], [0.8, 0.231, 20.788], [6.049, 0.231, 20.777], [3.339, 9.07, 17.297], [9.886, 5.485, 21.262], [4.176, 2.997, 11.005], [7.681, 3.854, 14.721], [10.146, 0.166, 13.831], [4.277, 3.661, 17.305], [4.511, 7.133, 14.704], [9.158, 6.649, 12.694], [6.158, 1.695, 15.08], [6.263, 8.622, 15.168], [6.874, 3.289, 17.038], [0.752, 7.947, 10.891], [3.911, 1.77, 17.635], [0.583, 3.23, 12.132], [2.159, 0.302, 19.587], [8.401, 6.458, 14.688], [7.375, 7.808, 11.216], [8.018, 10.444, 15.074], [5.206, 3.717, 15.245], [7.277, 3.407, 12.133]]}, "structure_after_r2SCAN": {"cell_angstrom": [10.5, 10.5, 28.0], "elements": "O O O O Si O Si O O O O O Si O O Si Si Si O Si Si O O O Si O Si O O Si O O O Si O O O O O Si Si O O Si O O O O O Si Si O O O O O O Si Si O Si O O O Si Si O O Si O O Si O O Hf Hf O O O O O O O O O Hf Hf O Hf O Hf Hf Hf Hf O O Hf O Hf O O O O O O O O Hf Hf O Hf Hf Hf O O O Hf O O O O O O Hf O Hf O O O O O O Hf Hf O O O Hf O O O O Hf Hf O O Ce O Ce Ce O O O Li Li Li Li O O O Ce O", "tags": "101100001101111010111001000011101101111100010001011101000000111001010010112112121122211212111222212212111212222211222221211211111212212111122212111111111111111111", "positions_angstrom": [[3.359, 9.093, 8.906], [8.443, 6.073, 7.751], [5.732, 5.349, 10.663], [6.461, 9.737, 12.521], [9.724, 2.888, 8.232], [2.887, 0.908, 7.937], [4.263, 3.494, 6.905], [10.034, 6.24, 5.741], [0.422, 9.726, 10.042], [2.318, 4.646, 11.582], [4.219, 4.968, 6.238], [9.947, 6.8, 10.094], [4.921, 2.522, 9.538], [4.894, 7.665, 10.358], [8.792, 1.827, 13.58], [7.697, 0.242, 5.762], [3.402, 3.534, 12.102], [8.454, 5.959, 6.118], [8.768, 10.206, 11.305], [2.267, 6.278, 11.805], [5.963, 6.857, 11.269], [3.634, 6.554, 8.1], [2.22, 6.694, 5.935], [0.126, 1.364, 11.681], [1.938, 1.7, 6.85], [7.77, 4.581, 5.528], [6.352, 8.117, 6.022], [4.83, 7.526, 5.877], [8.142, 5.104, 10.298], [7.316, 9.424, 11.226], [6.444, 3.104, 9.512], [3.028, 2.708, 6.149], [8.905, 8.767, 8.778], [9.186, 5.72, 9.182], [8.655, 2.882, 7.045], [9.423, 1.673, 9.367], [6.166, 6.628, 12.835], [3.456, 6.847, 12.67], [2.866, 0.361, 10.805], [9.926, 0.592, 10.5], [7.491, 9.409, 8.405], [9.236, 10.458, 5.318], [0.541, 7.594, 7.836], [2.832, 0.675, 12.437], [6.641, 9.567, 5.29], [3.904, 3.24, 8.497], [10.012, 4.357, 8.867], [6.775, 9.865, 9.767], [6.643, 8.289, 7.604], [3.595, 7.561, 9.396], [6.857, 4.189, 10.639], [2.447, 2.308, 12.612], [7.672, 0.173, 7.396], [9.599, 4.237, 12.672], [0.144, 10.117, 7.603], [0.609, 8.67, 5.435], [5.844, 3.1, 6.734], [0.024, 8.908, 8.684], [0.727, 7.261, 6.235], [7.322, 1.73, 5.21], [8.366, 3.314, 13.139], [0.83, 6.722, 12.381], [2.346, 7.064, 10.331], [1.306, 0.767, 5.678], [0.179, 10.134, 5.973], [3.443, 0.176, 9.283], [0.671, 2.4, 7.651], [1.68, 4.128, 17.552], [3.73, 6.478, 6.502], [7.495, 7.1, 5.476], [4.891, 0.931, 9.334], [7.357, 3.101, 6.116], [9.311, 3.626, 16.674], [5.047, 1.797, 18.891], [7.222, 7.134, 22.105], [5.698, 3.703, 18.379], [7.922, 0.719, 17.531], [8.37, 1.885, 22.533], [1.88, 7.211, 17.431], [8.696, 3.636, 20.72], [4.378, 4.13, 13.204], [9.991, 8.999, 18.905], [3.12, 5.381, 22.531], [0.722, 3.632, 20.527], [0.683, 8.884, 22.486], [6.227, -0.028, 18.331], [-0.001, 3.676, 18.274], [8.371, 8.883, 22.533], [3.083, 5.474, 17.228], [5.971, 3.637, 20.521], [5.686, 10.13, 14.362], [8.425, 8.209, 15.316], [10.434, 7.331, 17.969], [7.222, 3.634, 22.107], [3.126, 8.888, 22.53], [5.93, 8.886, 22.474], [4.562, 8.887, 21.0], [4.211, 0.512, 13.237], [9.814, 8.885, 21.011], [3.125, 1.885, 22.529], [4.486, 7.172, 16.967], [3.442, 3.634, 20.712], [3.287, 5.369, 15.322], [1.667, 10.298, 13.158], [4.563, 8.931, 18.871], [3.446, 7.135, 20.72], [3.852, 8.94, 15.046], [4.561, 1.886, 21.0], [7.225, 0.133, 22.106], [0.681, 1.886, 22.488], [9.813, 1.886, 21.012], [1.975, 3.633, 22.11], [10.35, 0.079, 17.543], [1.92, 10.305, 17.556], [8.694, 7.138, 20.715], [5.925, 5.385, 22.477], [1.975, 7.134, 22.111], [5.972, 7.133, 20.519], [0.724, 7.137, 20.526], [4.496, 5.383, 18.879], [3.445, 0.137, 20.713], [9.973, 5.502, 18.883], [4.895, 0.009, 16.814], [1.98, 0.134, 22.112], [10.111, 8.894, 16.37], [7.927, 5.055, 16.204], [10.148, 1.093, 15.818], [10.196, 1.759, 18.814], [9.364, 8.464, 13.487], [0.678, 5.389, 22.478], [6.957, 5.423, 18.082], [8.368, 5.387, 22.53], [4.559, 5.384, 21.002], [5.919, 7.13, 18.407], [5.929, 1.887, 22.474], [5.998, 5.354, 15.537], [7.058, 8.66, 18.06], [8.127, 1.764, 15.761], [8.865, 6.767, 16.823], [8.698, 0.134, 20.721], [0.724, 0.134, 20.531], [5.973, 0.134, 20.52], [3.461, 8.997, 16.985], [9.809, 5.388, 21.006], [4.329, 2.898, 10.971], [7.676, 3.696, 14.563], [10.114, 0.068, 13.676], [4.208, 3.532, 17.04], [4.667, 6.87, 14.465], [9.169, 6.464, 12.464], [6.196, 1.497, 14.915], [6.416, 8.305, 15.091], [6.824, 3.141, 16.85], [0.778, 8.075, 11.026], [3.804, 1.611, 17.436], [0.631, 3.158, 12.032], [2.138, 0.01, 19.356], [8.485, 6.247, 14.471], [7.392, 7.754, 11.042], [8.045, 10.255, 14.941], [5.188, 3.445, 15.034], [7.184, 3.408, 12.016]]}, "run_times": ["melt and quench of 2 cells with the learned potential PET-MAD, 64 runs (162 atoms): 2,129 to 5,358 s each on 4 vCPUs (AMD EPYC, Intel Xeon).", "r²SCAN relaxation, 128 runs (162 atoms): 332 to 5,263 s each on 16 vCPUs (AMD EPYC, Intel Xeon).", "HSE06 single point, 4 runs (162 atoms): 456 to 1,578 s each on 16 vCPUs (AMD EPYC, Intel Xeon)."]}